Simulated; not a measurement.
{"material": "amorphous W₇₀Pd₁₈Co₁₂", "nominal_atomic_percent": {"Co": 12.0, "Pd": 18.0, "W": 70.0}, "how_its_cells_were_made": "The learned potential PET-OMat-S 1.0 cooled 6 melts of about 100 atoms (starting temperature 2600 to 3000 K) at 22 to 190 K/ps, with its pressure corrected to DFT's, to 45% of their starting temperature, and then to 300 K in a few ps. VASP, in r²SCAN at one k-point, with collinear spin from a ferromagnetic start, then relaxed each glass's atoms and volume at 0 K. So fast a quench leaves more disorder than a real glass has, and the composition may really crystallise or unmix.", "cell": "Number 2 of 5. One cell's values scatter about the glass's.", "atoms_in_the_cell": {"Co": 12, "Pd": 18, "W": 70}, "structure": {"method": "A learned potential's quench, relaxed in r²SCAN by VASP.", "cubic_cell_side_angstrom": 11.559, "positions_angstrom": {"Co": [[0.08, 6.33, 7.81], [10.98, 0.79, 7.22], [10.87, 10.46, 5.6], [3.11, 2.93, 9.21], [11.1, 5.4, 0.23], [0.67, 8.28, 9.52], [5.37, 2.84, 5.65], [6.97, 7.26, 7.04], [3.73, 1.72, 7.02], [9.98, 8.81, 10.49], [10.78, 4.3, 9.29], [6.07, 0.93, 6.88]], "Pd": [[4.86, 2.26, 11.15], [7.28, 4.93, 11.27], [9.76, 4.27, 4.43], [7.14, 2.69, 9.87], [8.94, 11.0, 3.97], [3.02, 6.51, 5.26], [7.5, 7.5, 10.8], [5.19, 4.37, 1.4], [4.39, 2.81, 3.43], [1.14, 3.24, 7.64], [4.49, 7.89, 7.31], [8.12, 8.97, 2.55], [0.64, 5.28, 5.56], [11.0, 1.66, 9.61], [9.5, 1.68, 5.31], [1.82, 0.84, 8.83], [7.16, 3.67, 3.41], [6.06, 10.37, 3.78]], "W": [[5.07, 0.9, 1.95], [7.48, 0.0, 1.85], [2.69, 0.44, 0.11], [0.1, 1.27, 0.69], [0.18, 7.97, 5.37], [7.2, 2.49, 0.97], [9.79, 10.88, 9.2], [0.54, 10.52, 10.61], [9.51, 7.3, 1.01], [1.05, 3.32, 10.85], [3.69, 10.31, 2.55], [5.25, 5.4, 6.57], [10.43, 8.67, 7.72], [6.92, 1.26, 4.32], [5.31, 3.39, 8.2], [2.83, 3.0, 1.12], [3.22, 7.31, 9.77], [2.18, 1.33, 3.02], [1.15, 5.78, 9.91], [3.88, 8.92, 4.86], [1.9, 7.93, 7.36], [7.07, 11.44, 9.01], [7.85, 10.02, 11.22], [5.47, 9.11, 9.53], [0.14, 3.47, 2.01], [9.94, 6.55, 9.71], [2.97, 5.34, 7.87], [6.27, 7.89, 4.49], [6.19, 9.91, 6.66], [1.72, 10.26, 4.64], [1.61, 0.97, 5.96], [5.11, 5.22, 3.98], [3.92, 4.67, 10.54], [0.41, 7.97, 0.46], [0.43, 2.81, 4.66], [8.58, 11.11, 6.66], [11.55, 6.11, 2.74], [3.61, 10.67, 7.04], [9.3, 6.89, 3.81], [5.89, 8.93, 1.25], [10.27, 3.73, 7.05], [9.17, 4.77, 1.88], [1.15, 10.44, 1.77], [8.78, 0.91, 11.11], [2.98, 3.62, 5.65], [5.05, 6.74, 0.08], [4.54, 0.68, 9.1], [7.64, 3.37, 6.33], [3.11, 8.84, 0.41], [9.39, 1.86, 2.37], [2.4, 4.72, 3.28], [2.18, 5.8, 0.86], [11.32, 0.44, 3.59], [5.19, 10.96, 11.36], [8.75, 1.81, 8.12], [5.66, 6.17, 9.09], [4.15, 7.15, 2.53], [6.99, 6.46, 2.14], [10.85, 9.04, 3.19], [9.53, 6.27, 6.67], [7.99, 8.75, 8.52], [7.44, 5.7, 5.18], [9.62, 3.4, 11.26], [2.94, 9.97, 9.52], [0.85, 10.28, 7.54], [10.16, 10.43, 1.07], [1.78, 8.01, 2.99], [7.99, 4.97, 8.39], [8.65, 8.73, 5.53], [4.21, 0.46, 4.85]]}}, "density": {"method": "The volume that VASP's r²SCAN gave after the learned potential's quench.", "known_error": "Against 31 measured amorphous metals it was 3% high on average, and its root-mean-square error in a change was 9%.", "g_per_cm3": 16.7}}